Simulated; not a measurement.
{"property": "binding energies and charge levels of a defect pair", "host": "α-quartz SiO₂", "formula": "SiO2", "space_group": "P3_221", "defect": "B on a site of Si next to an interstitial Na", "symbol": "B_Si–Na_i", "method": "The defects' values and the gaps are calculated by DFT, and not measured. The main ones are the hybrid HSE06's, with PBE0's and r²SCAN's beside them where those were obtained. The program is the DFT code, a plane-wave PAW code, at 420 eV, with one mean-value k-point in each supercell. In every functional the cell is held at r²SCAN's lattice, and the host's sites and the distances between them are r²SCAN's. At each charge r²SCAN relaxed many starts in the small cell (sites, bonds made or broken, spins and random moves), and the best of those in the main cell. HSE06 then relaxed the best few at the charges that might be stable, with further starts where a carrier might settle on one atom. PBE0, whose gap is wider, relaxed HSE06's lowest states again. Charged cells have Kumagai and Oba's correction (Phys. Rev. B 89, 195205), by our own code, with the static permittivity. Band edges are the perfect crystal's in the same functional, a hybrid's from a coarse mesh plus r²SCAN's change to a fine one, and they aren't shifted to the measured gap. As a check of the size, r²SCAN's lowest structures were relaxed again in the large cell. There is no spin–orbit coupling, dispersion term or vibrational energy. Each run's spin is collinear and fixed. Open shells with no net spin were tried only on dangling bonds in a covalent crystal, or where some moments had turned over by themselves. Holes on separate anions were mostly tried only with parallel spins, so their net spin is undecided.", "known_error": "Against 60 measured levels of pairs, most of them in Si and none a deep one in an oxide, this method's HSE06 missed by 0.09 eV on average and by at most 0.42, so close levels or spins may be in the wrong order, and 14 of the 60 came out metastable or at or beyond a band's edge. Against 18 measured binding energies HSE06 missed by 0.21 eV on average and by at most 0.74, nearly always binding too strongly. Other functionals' values weren't checked against measurements. Levels in wide-gap oxides and nitrides are probably less sure, since they move with the share of exact exchange. The large cell moved about 95% of r²SCAN's levels and bindings by 0.09 eV or less, though it tends to move a layered host's further. Searching 61 defects again, with three times the random moves, found a lower state in HSE06 for 5 of them, by 0.2 to 0.5 eV, and at 7 of 183 stable charges.", "definitions": "The two parts are nearest neighbours of their kinds of site, and an interstitial lies beside its partner or on an atom beside it. A binding energy is the separate parts' energy less the pair's, so it's positive where they attract. At a fixed charge the parts share it in the cheapest way that their counted states allow, which may leave a hole (h⁺) or an electron (e⁻) to the crystal. At a given Fermi level each has its own stable charge, and electrons come and go at that level. A neutral defect is the lowest of its neutral state and its charged ones with their carriers given to the crystal, at the band's edge or self-trapped. Each charge has the lowest sites, shape and spin that were found for it, so a level may join states on unlike sites. Levels are thermodynamic. Stable charges, structures and unlabelled values are HSE06's. A level at or just beyond an edge is of a localised state, and may lie inside the real gap, above all where HSE06's is too narrow. Another functional's values are for the same charges, from its own valence band, and may lie outside its own gap. They're left out where no such state was obtained in it, or its lowest isn't counted. A state isn't counted if a carrier has over 30% of its weight spread on the far half of the atoms, so shallow, hydrogen-like levels are missing, and such a donor or acceptor shows as charged across the gap. Nor is one in which the host breaks down at an extreme charge, by joining its anions with more holes than the parts bring or by further atoms leaving their sites, though most that have a milder charge's shape do count, as do most pairs with v_O at +2. Such states weren't searched in full. A state's energy is its cell's less the perfect cell's, with its electrons exchanged at the valence band's top and no reservoir for its atoms. Its nearest atoms are in Å from its middle. An atom's moment is the spin in its share of the cell, which can be a neighbour's dangling bond's. A small v is a vacancy.", "notes_with_values_in_HSE06_unless_they_name_another_method": ["Some of these results are doubtful; see the notes after them."], "band_gap_eV": {"HSE06": 7.78, "PBE0": 8.55, "r2SCAN": 6.6}, "binding_energies": {"at_fixed_charge": [{"reaction": "B_Si(0) + Na_i(+1) → B_Si–Na_i(+1)", "binding_eV": {"HSE06": 0.53, "PBE0": 0.53, "r2SCAN": 0.47, "r2SCAN_in_the_large_cell": 0.49}}, {"reaction": "B_Si(-1) + Na_i(+1) → B_Si–Na_i(0)", "binding_eV": {"HSE06": 1.38, "PBE0": 1.39, "r2SCAN": 1.38, "r2SCAN_in_the_large_cell": 1.39}}, {"reaction": "B_Si(-1) + Na_i(-1) → B_Si–Na_i(-2)", "binding_eV": {"HSE06": 0.01, "PBE0": 0.01, "r2SCAN": 0.01, "r2SCAN_in_the_large_cell": -0.07}}], "by_fermi_level_in_HSE06": [{"fermi_level": "the valence band's top", "reaction": "B_Si(+1) + Na_i(+1) + e⁻ → B_Si–Na_i(+1)", "doubt": "Undecided, since in HSE06 it would move by -0.7 eV with the rearranged states that aren't counted.", "binding_eV": {"HSE06": 0.26}}, {"fermi_level": "mid-gap", "reaction": "B_Si(-1) + Na_i(+1) → B_Si–Na_i(0)", "binding_eV": {"HSE06": 1.38}}, {"fermi_level": "the conduction band's bottom", "reaction": "B_Si(-1) + Na_i(-1) → B_Si–Na_i(-2)", "binding_eV": {"HSE06": 0.01}}], "between_neutral_defects_in_HSE06": {"binding_eV": {"HSE06": 6.89}, "with_their_carriers_in_the_crystal": []}}, "stable_charges_in_HSE06": [1, 0, -2], "charge_transition_levels": [{"transition": "(+1/0)", "above_valence_band_eV": {"HSE06": 1.04, "PBE0": 1.44, "r2SCAN": 0.26, "r2SCAN_in_the_large_cell": 0.28}, "below_conduction_band_in_HSE06_eV": 6.75}, {"transition": "(0/-2)", "above_valence_band_eV": {"HSE06": 7.47, "PBE0": 7.86, "r2SCAN": 6.58, "r2SCAN_in_the_large_cell": 6.61}, "below_conduction_band_in_HSE06_eV": 0.32}], "levels_of_metastable_charges_between": [{"transition": "(-1/-2)", "above_valence_band_eV": {"HSE06": 6.64, "r2SCAN": 5.84}, "below_conduction_band_in_HSE06_eV": 1.14}], "parts_alone": {"B_Si": {"stable_charges_in_HSE06": [1, 0, -1], "charge_transition_levels": [{"transition": "(+1/0)", "above_valence_band_eV": {"HSE06": 0.26, "PBE0": 0.63, "r2SCAN": -0.12, "r2SCAN_in_the_large_cell": -0.11}, "below_conduction_band_in_HSE06_eV": 7.52}, {"transition": "(0/-1)", "above_valence_band_eV": {"HSE06": 1.89, "PBE0": 2.29, "r2SCAN": 1.17, "r2SCAN_in_the_large_cell": 1.18}, "below_conduction_band_in_HSE06_eV": 5.89}]}, "Na_i": {"stable_charges_in_HSE06": [1, -1], "charge_transition_levels": [{"transition": "(+1/-1)", "above_valence_band_eV": {"HSE06": 6.78, "PBE0": 7.18, "r2SCAN": 5.89, "r2SCAN_in_the_large_cell": 5.88}, "below_conduction_band_in_HSE06_eV": 1.0}], "levels_of_metastable_charges_between": [{"transition": "(+1/0)", "above_valence_band_eV": {"HSE06": 7.39, "r2SCAN": 6.42}, "below_conduction_band_in_HSE06_eV": 0.39}, {"transition": "(0/-1)", "above_valence_band_eV": {"HSE06": 6.17, "r2SCAN": 5.37}, "below_conduction_band_in_HSE06_eV": 1.62}]}}, "states": [{"method": "HSE06", "charge": 2, "stable_for_fermi_levels_eV": null, "net_spin_μB": 0, "structure": "One B lies on a 4-fold site of Si, with 4 O at 1.43 to 1.48 Å. One Na lies between the sites, with 6 O at 2.16 to 2.57 Å, 1 B at 2.73 Å and 1 Si at 2.80 Å. Those two atoms are 2.73 Å apart.", "energy_eV": {"HSE06": -1005.117}, "of_which_Kumagai_Oba_correction_eV": 1.261}, {"method": "HSE06", "charge": 1, "stable_for_fermi_levels_eV": [0.0, 1.04], "net_spin_μB": 1, "structure": "One Na lies between the sites, with 6 O at 2.20 to 2.62 Å, 1 B at 2.82 Å and 1 Si at 2.84 Å. One B lies 0.83 Å from a 4-fold site of Si, with 3 O at 1.35 to 1.39 Å. Those two atoms are 2.82 Å apart. Its largest moments, in μB, are 0.90 on O.", "energy_eV": {"HSE06": -1006.857}, "of_which_Kumagai_Oba_correction_eV": 0.373, "nearest_atoms": ["Na -1.37 -0.23 0.26", "B 1.37 0.23 -0.26", "O 1.99 0.41 -1.45", "O 1.65 -0.79 0.58", "O 0.37 1.12 0.12", "O -3.42 -1.04 0.60", "O -0.30 -1.42 -1.33"], "next_state_found": {"method": "HSE06", "higher_by_eV": {"HSE06": 0.06}, "net_spin_μB": 1, "structure": "One B lies 0.79 Å from a 4-fold site of Si, with 3 O at 1.34 to 1.38 Å. One Na lies between the sites, with 7 O at 2.19 to 2.80 Å, 1 B at 2.72 Å and 1 Si at 2.82 Å. Those two atoms are 2.72 Å apart. Its largest moments, in μB, are 0.92 on O."}}, {"method": "HSE06", "charge": 0, "stable_for_fermi_levels_eV": [1.04, 7.47], "net_spin_μB": 0, "structure": "One Na lies between the sites, with 6 O at 2.13 to 2.54 Å and 1 B at 2.64 Å. One B lies 0.30 Å from a 4-fold site of Si, with 4 O at 1.43 to 1.51 Å. Those two atoms are 2.64 Å apart.", "energy_eV": {"HSE06": -1005.82}, "of_which_Kumagai_Oba_correction_eV": 0, "nearest_atoms": ["Na -1.26 -0.06 0.39", "B 1.26 0.06 -0.39", "O 2.10 0.53 -1.45", "O 1.99 -0.52 0.71", "O 0.27 -0.93 -0.94", "O 0.43 1.21 0.16", "O -3.27 -0.85 0.82"], "next_state_found": {"method": "HSE06", "higher_by_eV": {"HSE06": 0.18}, "net_spin_μB": 0, "structure": "One Na lies between the sites, with 6 O at 2.12 to 2.51 Å, 1 B at 2.51 Å and 1 Si at 2.74 Å. One B lies on a 4-fold site of Si, with 4 O at 1.42 to 1.52 Å and 1 Na at 2.51 Å. Those two atoms are 2.51 Å apart."}}, {"method": "HSE06", "charge": -1, "stable_for_fermi_levels_eV": null, "net_spin_μB": 1, "structure": "One Na lies between the sites, with 6 O at 2.14 to 2.49 Å and 1 B at 2.67 Å. One B lies on a 4-fold site of Si, with 4 O at 1.44 to 1.51 Å. Those two atoms are 2.67 Å apart. Its largest moments, in μB, are 0.50 on Si and 0.13 on O.", "energy_eV": {"HSE06": -997.53}, "of_which_Kumagai_Oba_correction_eV": 0.296}, {"method": "HSE06", "charge": -2, "stable_for_fermi_levels_eV": [7.47, 7.78], "net_spin_μB": 0, "structure": "One Si lies between the sites, with 3 O at 1.63 to 1.70 Å and 1 Si at 2.47 Å. One Na lies between the sites, with 5 O at 2.11 to 2.60 Å. One B lies on a 4-fold site of Si, with 4 O at 1.45 to 1.49 Å. A 4-fold site of Si is empty, 1.62 Å from the Si, 2.25 Å from the Na and 5.04 Å from the B.", "energy_eV": {"HSE06": -990.888}, "of_which_Kumagai_Oba_correction_eV": 1.168, "nearest_atoms": ["Si 0.91 -2.62 -0.51", "Na -0.21 0.68 -0.16", "B -1.59 3.16 0.36", "O -1.44 4.07 1.47", "O -2.56 3.67 -0.59", "O -0.29 2.94 -0.33", "O -1.98 1.82 0.85", "O 0.42 -2.74 1.04", "O 2.31 -1.75 -0.48", "O -0.13 -1.46 -1.18", "O 0.71 0.02 1.62", "O -0.22 -4.26 -2.61", "O -1.76 -4.14 -4.67"], "next_state_found": {"method": "HSE06", "higher_by_eV": {"HSE06": 0.04}, "net_spin_μB": 0, "structure": "One Si lies between the sites, with 3 O at 1.65 to 1.73 Å. One Na lies between the sites, with 5 O at 2.09 to 2.52 Å. One B lies on a 4-fold site of Si, with 4 O at 1.44 to 1.48 Å. A 4-fold site of Si is empty, 1.61 Å from the Si, 1.77 Å from the Na and 4.41 Å from the B."}}], "search": {"charges_tried": [-4, -3, -2, -1, 0, 1, 2], "r2SCAN_relaxations_in_the_small_cell": 433, "r2SCAN_relaxations_in_the_main_cell": 51, "HSE06_relaxations": 30}, "host_crystal": {"lattice": "relaxed in r²SCAN", "primitive_cell_Å": ["4.9208 0.0000 0.0000", "-2.4604 4.2615 0.0000", "0.0000 0.0000 5.4165"], "atoms_Å": ["Si 2.3079 0.0000 3.6110", "Si -1.1539 1.9987 1.8055", "Si 1.3064 2.2628 0.0000", "O -1.0889 3.1153 2.9720", "O 0.3069 1.7608 1.1665", "O 0.7820 3.6469 4.7775", "O 3.2424 0.6146 2.4444", "O 1.3715 1.1462 4.2499", "O 2.7673 2.5007 0.6389"], "static_permittivity_in_r2SCAN_xx_yy_zz": [4.4, 4.4, 4.6], "supercells": {"small": {"atoms": 72, "nearest_image_Å": 10.1}, "main": {"atoms": 144, "nearest_image_Å": 13, "matrix": [[-2, 1, 0], [-2, -3, 0], [2, 1, 2]], "k_point": [0.23, -0.23, -0.25]}, "large": {"atoms": 288, "nearest_image_Å": 16.9}}}, "notes_on_the_results": {"notes_with_values_in_HSE06_unless_they_name_another_method": ["B_Si–Na_i(-2) has more of the host's atoms off their sites than at 0, so its further carriers may be held by the rearranged host as much as by the defect.", "B_Si–Na_i(-2) has more electrons than such parts usually hold, near the conduction band, so some may be the host's own.", "B_Si(+2) has a state in which atoms of the host have joined or left their sites to take the further holes, which isn't counted. It would lie under the less positive charges for a Fermi level below 0.50 eV.", "Na_i(-1) has more of the host's atoms off their sites than at +1, so its further carriers may be held by the rearranged host as much as by the defect."]}, "run_times": ["search of many r²SCAN relaxations, four at a time, in the small cell, 10 runs (72 to 73 atoms): 672 to 1,447 s each on 16 vCPUs (AMD EPYC).", "r²SCAN relaxation, in the main cell, 52 runs: 29 to 490 s each on 8 vCPUs (AMD EPYC).", "HSE06 band edges, in the primitive cell (9 atoms): 14 s on 32 vCPUs (AMD EPYC).", "r²SCAN band edges, in the primitive cell, 2 runs (9 atoms): 5 to 16 s each on 32 vCPUs (AMD EPYC).", "HSE06 relaxation, in the main cell, 31 runs: 5 to 25 s each on one H100.", "r²SCAN relaxation, in the large cell: 27 s on 32 vCPUs (AMD EPYC).", "r²SCAN relaxation, in the large cell, 3 runs: 5 to 9 s each on one H100.", "PBE0 relaxation, in the main cell, 4 runs: 5 to 8 s each on one H100.", "PBE0 band edges, in the primitive cell (9 atoms): 12 s on 32 vCPUs (AMD EPYC)."]}